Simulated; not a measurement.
{"formula": "Ce2HfTiN5", "space_group": "Cmc2_1", "property": "magnetic ground state among collinear orders", "method": {"name": "r²SCAN", "program": "dft", "known_error": "On compounds of Ce, Yb and the actinides in our tests, it told rightly whether a magnet has a net moment or is an antiferromagnet in 29 of 41, and gave moments to 30 of 43 that have no magnetic order. Its competing phases and elements may have used any of our builds. Put on one zero, their energies agreed within 0.13 meV per atom in nine of ten, but about one magnetic run in fifty ended in another state."}, "notes": ["The moments are spins alone, and a site's is that within a sphere whose radius is about 0.4 of its atom's shortest bond.", "A label such as Ce1 counts that element's sites, in the structure's order.", "The values with spin–orbit coupling rest on a further run, with no atom moved and the spins started along c. All the others leave it out.", "r²SCAN leaves the 4f electron of trivalent Ce at the Fermi level, which can make an insulator a metal. A partly filled 4f shell has several states in r²SCAN, and a calculation can end in one that is up to 0.1 eV per atom above the lowest.", "r²SCAN can give a metal moments that are too large, or that the real one lacks, and can choose the wrong order.", "The moment on Ce is the spin alone, without the orbital moment, which opposes the spin and is usually larger."], "caution": "Some of these results are doubtful; see the notes after them.", "structure": {"cell": {"a": 3.365, "b": 13.482, "c": 10.455}, "sites": [["Ce", "4a", 0, 0.112, 0], ["Ce", "4a", 0, 0.1398, 0.4079], ["Hf", "4a", 0, 0.2152, 0.6909], ["Ti", "4a", 0, 0.4824, 0.2244], ["N", "4a", 0, 0.0544, 0.6461], ["N", "4a", 0, 0.2803, 0.0394], ["N", "4a", 0, 0.3076, 0.3161], ["N", "4a", 0, 0.3744, 0.684], ["N", "4a", 0, 0.4942, 0.9048]], "relaxed_in": "r²SCAN", "starting_structure": "a calculated one from the Alexandria database"}, "values": {"magnetic_order": "antiferromagnetic", "kind_of_order_is_decided_in_this_method": false, "net_moment_μB_per_formula_unit": 0.0, "site_moments_μB": {"Ce1": [0.45, -0.45], "Ce2": [0.41, -0.41]}, "with_spin_orbit": {"sizes_of_spin_moments_μB": {"Ce": 0.41}}, "without_it_on_the_same_k_points": {"sizes_of_spin_moments_μB": {"Ce": 0.43}}, "list_of_orders": [{"order": "the ground state's order (spins opposed in none of the Ce1–Ce2 pairs at 3.53 Å, all at 3.87 Å, none at 4.28 Å, none at 4.88 Å and none at 5.45 Å)", "energy_meV_per_magnetic_atom": -1.2}, {"order": "spins opposed in all of the Ce1–Ce2 pairs at 3.53 Å, all at 3.87 Å, none at 4.28 Å, all at 4.88 Å and none at 5.45 Å", "energy_meV_per_magnetic_atom": -0.5}, {"order": "parallel spins", "energy_meV_per_magnetic_atom": 0}, {"order": "spins opposed in half of the Ce1–Ce2 pairs at 3.53 Å, half at 3.87 Å, half at 4.28 Å, half at 4.88 Å and half at 5.45 Å", "energy_meV_per_magnetic_atom": 0.1}, {"order": "spins opposed in all of the Ce1–Ce2 pairs at 3.53 Å, all at 3.87 Å, all at 4.28 Å, all at 4.88 Å and all at 5.45 Å", "energy_meV_per_magnetic_atom": 1.6}]}, "ground_state": {"method": "r²SCAN", "program": "dft", "energy_above_hull_meV_per_atom": 39}, "notes_on_the_results": {"notes": ["By their coarse meshes of k-points, the list's energies can be several meV off.", "The magnetic order is undecided, since the lowest states are too close to rank with confidence. One of them has a net moment of 1.0 μB per formula unit, and the values are for another. Spins are parallel out to 3.53 Å, and opposed in all of the Ce1–Ce2 pairs at 3.87 Å and in none at 4.28 Å. The spins form (010) layers 3.4 Å apart, two up and two down. The pairs that N bridges at over 140° are Ce–N–Ce at 4.88 Å (156°) and 5.45 Å (175°), all parallel.", "This is the lowest state found from 15 collinear starts. The list's distances and energies, per Ce, are from rougher runs with fewer k-points, on the structure relaxed from parallel spins. With the full k-points, and relaxed only where that promised a gain, this state lies 1.0 meV per Ce below parallel spins. Relaxing this order promised next to no gain, so its structure is the one to which the parallel start relaxed. The list leaves out further states, from +1.2 up."]}}